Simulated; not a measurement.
{"material": "amorphous SiO₂/largely crystalline HfO₂ with an oxide layer of 50% Al and 50% Bi", "family": "dipole layers between amorphous silica and largely crystalline hafnia", "design": {"dopant": "Bi", "codopant": "Al", "share": 50}, "added_cations_1e14_per_cm2": {"Al": 3.63, "Bi": 3.63}, "method": "Learned potentials made this structure. NEP89 quenched the two films, and PET-MAD relaxed them, and then, with every mass set to 25 u, melted the middle of the stack at 5000 K, held it at 3200 K for 4.5 ps, cooled it to 1400 K in 9 ps and then to 100 K, and relaxed it. r²SCAN at 500 eV (PAW, Γ point, dipole correction) then relaxed it for up to 12 steps, towards 0.12 eV/Å. Atoms tagged 0 stayed where the potentials put them, and those tagged 2 moved as one body. The undoped stacks' and crystalline oxides' values were calculated beforehand in the DFT code, with the same PAW files. A threshold shift is the vacuum step of a blank, which is the same stack with a layer of HfO₂, less this stack's.", "check_against_measurements": "This method missed its check: for six elements, differences between mean shifts were 0.32 V off, where 0.25 was allowed and predicting no change gives 0.44. That supports a large change's direction, and not its size. The other quantities are unchecked. Measured with Al alone, in other stacks: +40 mV for each 10¹⁴/cm² (Suarez-Segovia et al., IEEE Electron Device Letters), and +0.12 V for 0.56 nm of its oxide (Zheng et al., IEEE Transactions on Electron Devices, 2022). No measured shift was compared for Bi.", "limits": "There is no silicon channel, gate metal or fixed charge, and the layer was put at the interface by hand. The potentials have no explicit long-range electrostatics. PET-MAD's energies favour large dipoles more than r²SCAN's do, so it probably exaggerates differences between layers. The slab's free faces can set its gap. The melt's height is fixed by an assumed volume for each oxide, which the added thickness mostly repeats.", "note": "This is one small glass. Its step scatters from glass to glass by 0.6 to 1.2 V, depending on the layer, so only the mean of many is a prediction. A state's shares are as the DFT code divides it among the atoms, and another division would give other shares.", "zero_of_the_shifts": "The blank only adds HfO₂ to HfO₂, which should shift nothing, yet its vacuum step lies 0.26 ± 0.05 V from that of the stack with no layer, for an unknown cause. So the zero of these shifts is unsure by about that much, and those from the blank were mostly more negative than the measured ones.", "threshold_shift_of_all_cells_V": {"mean": -0.333, "standard_error": 0.073, "cells": 126, "mean_from_the_stack_with_no_layer": -0.07}, "r2SCAN": {"vacuum_step_hafnia_less_silica_eV": -1.479, "slab_gap_eV": 4.132, "highest_filled_state_shares": {"O": 0.84, "Si": 0.03, "Hf": 0.01, "Al": 0.01, "Bi": 0.12}, "lowest_empty_state_shares": {"O": 0.45, "Si": 0.01, "Hf": 0.12, "Al": 0.02, "Bi": 0.4}, "threshold_shift_V": -0.906, "largest_force_left_eV_per_angstrom": 0.107, "dopants": {"Al": {"effective_coordination_number": 3.78, "oxygen_bond_angstrom": 1.747, "share_of_its_oxygens_on_Si": 0.46, "share_of_its_oxygens_on_Hf": 0.38}, "Bi": {"effective_coordination_number": 3.7, "oxygen_bond_angstrom": 2.197, "share_of_its_oxygens_on_Si": 0.67, "share_of_its_oxygens_on_Hf": 0.27}}, "Si_O_Si_bridges": 40, "oxygens_on_one_Si": 16, "O_O_bonds": 0}, "structure_from_the_learned_potentials": {"cell_angstrom": [10.5, 10.5, 29.0], "elements": "O Si Si Si O O O Si O O O Si Si O Si O Si Si Si O Si O O Si O O O Si Si O O O O O Si O O Si O O Si O O O O Si O O Si O O O O Si O Si O O O Si Si O O Si O O O O O O O O Hf O O Hf O O O O Hf O O Hf Hf O Hf O O O Hf O Hf O O O O O Hf O Hf O O O Hf O O Hf O O Hf Hf O O Hf O O O O Hf Hf O O O O Hf O Hf O O Hf O O O Hf O O O Hf O Hf O O Hf O Al O O Al O Bi O O O Bi Bi O Bi O Al O O O Al", "tags": "11100011111001000110111001011001110001011000001100101011000001110010000121212211121221122211111221212111221211112122221122111122221211222222112111111111111111111111", "positions_angstrom": [[3.205, 3.389, 12.34], [3.992, 4.365, 11.347], [6.451, 7.262, 9.112], [1.159, 3.825, 5.921], [6.919, 7.622, 5.937], [6.469, 1.469, 6.158], [10.227, 4.124, 9.817], [9.161, 4.173, 12.968], [1.733, 7.812, 12.057], [7.673, 0.424, 11.176], [4.074, 8.134, 13.178], [8.874, 3.632, 6.247], [10.361, 4.846, 8.422], [2.334, 10.11, 13.102], [3.841, 4.795, 5.725], [1.033, 4.197, 7.508], [7.846, 0.888, 6.836], [7.164, 1.157, 9.86], [4.764, 9.87, 9.811], [4.77, 3.497, 5.326], [7.017, 4.486, 10.814], [9.938, 1.121, 9.917], [10.254, 9.564, 12.63], [8.081, 8.376, 6.821], [1.217, 0.791, 8.158], [9.851, 2.97, 12.173], [1.856, 8.238, 7.339], [3.911, 9.75, 12.868], [0.464, 0.013, 9.364], [8.982, 2.022, 6.54], [10.392, 9.069, 8.791], [5.618, 4.149, 11.529], [5.583, 8.424, 9.882], [8.037, 4.828, 12.009], [2.26, 1.358, 7.055], [3.602, 4.779, 7.324], [3.718, 9.927, 8.549], [9.276, 2.076, 14.773], [2.317, 4.683, 5.133], [7.613, 2.913, 10.174], [4.122, 4.184, 16.508], [7.567, 8.204, 8.38], [1.594, 2.268, 5.907], [10.159, 4.002, 5.295], [4.715, 6.122, 5.404], [6.066, 3.047, 6.209], [3.606, 5.935, 11.626], [5.596, 0.784, 9.67], [0.318, 7.854, 7.814], [0.245, 6.421, 8.588], [1.402, 10.054, 10.614], [8.157, 9.908, 6.28], [4.495, 3.354, 17.855], [4.162, 3.597, 8.267], [8.925, 1.682, 16.29], [2.977, 6.979, 12.717], [7.372, 3.883, 5.685], [3.384, 2.216, 7.868], [7.768, 0.681, 8.421], [3.17, 9.232, 7.172], [5.41, 7.195, 6.413], [3.843, 4.006, 9.774], [6.919, 5.894, 9.951], [1.248, 9.39, 12.089], [5.585, 6.609, 7.928], [2.811, 0.039, 6.279], [4.14, 9.976, 11.284], [9.612, 7.793, 6.694], [8.996, 4.578, 7.569], [4.389, 8.449, 6.481], [5.712, 3.369, 7.781], [2.58, 6.142, 14.062], [4.214, 0.003, 23.438], [1.834, 8.725, 20.216], [5.686, 0.004, 22.054], [3.21, 0.037, 19.748], [2.921, 8.761, 23.811], [8.206, 7.002, 21.859], [8.314, 9.298, 15.726], [6.852, 6.966, 18.159], [0.54, 1.698, 18.668], [8.21, 3.503, 21.86], [7.03, 8.776, 20.144], [4.214, 3.504, 23.441], [6.798, 5.256, 22.345], [4.35, 8.72, 20.089], [0.745, 4.93, 18.172], [5.681, 7.005, 22.051], [0.115, 1.753, 23.862], [0.114, 8.755, 23.864], [5.777, 1.75, 18.31], [7.284, 5.27, 20.276], [8.448, 3.603, 19.714], [7.051, 1.779, 20.048], [1.91, 3.253, 18.289], [2.961, 0.005, 21.853], [5.362, 8.752, 23.867], [1.786, 1.638, 20.251], [9.466, 3.503, 23.442], [4.142, 7.598, 17.841], [1.548, 5.258, 22.34], [9.602, 8.818, 20.19], [9.593, 5.488, 19.332], [2.969, 5.272, 16.849], [1.551, 1.756, 22.338], [0.43, 7.007, 22.049], [6.004, 1.578, 16.285], [6.801, 1.754, 22.347], [4.331, 1.832, 19.856], [9.579, 1.689, 20.069], [5.62, 8.754, 18.568], [8.323, 7.026, 19.73], [5.686, 3.505, 22.054], [7.171, 10.46, 18.11], [1.55, 8.756, 22.337], [0.435, 0.005, 22.048], [0.112, 5.255, 23.864], [5.359, 5.255, 23.867], [9.926, 3.356, 18.279], [3.33, 3.637, 19.74], [9.464, 7.004, 23.441], [8.212, 10.498, 21.861], [4.319, 5.351, 19.745], [3.705, 3.172, 15.278], [8.438, 6.197, 15.815], [8.408, 0.024, 19.82], [2.959, 3.506, 21.857], [9.469, 0.002, 23.44], [8.172, 5.256, 23.815], [8.175, 1.756, 23.816], [0.46, 8.824, 18.727], [2.919, 5.26, 23.81], [7.218, 3.629, 18.073], [0.495, 4.893, 16.19], [6.799, 8.754, 22.344], [2.954, 7.014, 21.855], [0.433, 3.506, 22.049], [2.922, 1.757, 23.81], [4.211, 7.006, 23.439], [5.362, 1.754, 23.867], [3.171, 6.959, 19.654], [9.735, 10.491, 18.104], [8.172, 8.754, 23.817], [7.061, 5.332, 17.058], [9.347, 7.777, 17.952], [9.593, 2.688, 10.494], [5.469, 4.99, 16.019], [0.15, 7.514, 15.453], [9.099, 7.861, 16.233], [10.212, 5.299, 13.462], [1.819, 3.704, 14.05], [8.577, 3.56, 14.392], [8.277, 1.111, 13.866], [1.804, 5.23, 20.091], [5.574, 2.039, 14.374], [8.23, 9.799, 12.91], [1.513, 7.071, 18.155], [2.569, 7.238, 16.106], [1.744, 10.446, 18.286], [8.398, 0.139, 16.813], [4.637, 10.49, 18.217], [4.908, 0.094, 13.809], [0.367, 2.096, 14.57], [10.104, 5.865, 15.103]]}, "structure_after_r2SCAN": {"cell_angstrom": [10.5, 10.5, 29.0], "elements": "O Si Si Si O O O Si O O O Si Si O Si O Si Si Si O Si O O Si O O O Si Si O O O O O Si O O Si O O Si O O O O Si O O Si O O O O Si O Si O O O Si Si O O Si O O O O O O O O Hf O O Hf O O O O Hf O O Hf Hf O Hf O O O Hf O Hf O O O O O Hf O Hf O O O Hf O O Hf O O Hf Hf O O Hf O O O O Hf Hf O O O O Hf O Hf O O Hf O O O Hf O O O Hf O Hf O O Hf O Al O O Al O Bi O O O Bi Bi O Bi O Al O O O Al", "tags": "11100011111001000110111001011001110001011000001100101011000001110010000121212211121221122211111221212111221211112122221122111122221211222222112111111111111111111111", "positions_angstrom": [[3.303, 3.321, 12.329], [4.048, 4.324, 11.338], [6.444, 7.271, 9.11], [1.159, 3.825, 5.921], [6.919, 7.622, 5.937], [6.469, 1.469, 6.158], [10.23, 4.111, 9.809], [9.213, 4.155, 12.902], [1.766, 7.76, 11.952], [7.651, 0.457, 11.168], [4.085, 8.091, 13.107], [8.874, 3.632, 6.247], [10.361, 4.846, 8.422], [2.307, 10.027, 13.079], [3.841, 4.795, 5.725], [1.033, 4.197, 7.508], [7.846, 0.888, 6.836], [7.152, 1.173, 9.845], [4.765, 9.883, 9.801], [4.77, 3.497, 5.326], [7.051, 4.492, 10.786], [9.932, 1.096, 9.902], [10.234, 9.421, 12.548], [8.081, 8.376, 6.821], [1.217, 0.791, 8.158], [9.858, 2.917, 12.131], [1.856, 8.238, 7.339], [3.891, 9.712, 12.838], [0.469, 0.005, 9.356], [8.982, 2.022, 6.54], [10.392, 9.069, 8.791], [5.67, 4.134, 11.517], [5.586, 8.438, 9.879], [8.083, 4.836, 11.968], [2.26, 1.358, 7.055], [3.602, 4.779, 7.324], [3.718, 9.927, 8.549], [9.338, 2.06, 14.682], [2.317, 4.683, 5.133], [7.623, 2.914, 10.14], [4.269, 4.177, 16.363], [7.567, 8.204, 8.38], [1.594, 2.268, 5.907], [10.159, 4.002, 5.295], [4.715, 6.122, 5.404], [6.066, 3.047, 6.209], [3.648, 5.889, 11.569], [5.584, 0.804, 9.655], [0.318, 7.854, 7.814], [0.245, 6.421, 8.588], [1.415, 10.044, 10.593], [8.157, 9.908, 6.28], [4.684, 3.354, 17.7], [4.162, 3.597, 8.267], [9.002, 1.679, 16.201], [2.999, 6.935, 12.631], [7.372, 3.883, 5.685], [3.384, 2.216, 7.868], [7.768, 0.681, 8.421], [3.17, 9.232, 7.172], [5.41, 7.195, 6.413], [3.872, 3.979, 9.774], [6.934, 5.918, 9.954], [1.244, 9.323, 12.036], [5.585, 6.609, 7.928], [2.811, 0.039, 6.279], [4.142, 9.997, 11.271], [9.612, 7.793, 6.694], [8.996, 4.578, 7.569], [4.389, 8.449, 6.481], [5.712, 3.369, 7.781], [2.603, 6.101, 13.972], [4.435, -0.008, 23.248], [2.045, 8.713, 20.029], [5.907, -0.007, 21.863], [3.408, 0.018, 19.561], [3.142, 8.75, 23.62], [8.428, 6.991, 21.669], [8.448, 9.267, 15.555], [7.032, 6.933, 17.946], [0.732, 1.675, 18.486], [8.431, 3.492, 21.67], [7.237, 8.753, 19.95], [4.435, 3.493, 23.251], [7.019, 5.245, 22.154], [4.563, 8.696, 19.916], [0.937, 4.907, 18.003], [5.902, 6.994, 21.861], [0.336, 1.742, 23.671], [0.336, 8.744, 23.673], [5.961, 1.736, 18.132], [7.48, 5.258, 20.084], [8.634, 3.593, 19.519], [7.269, 1.77, 19.844], [2.096, 3.225, 18.096], [3.182, -0.006, 21.662], [5.583, 8.741, 23.676], [2.007, 1.643, 20.056], [9.687, 3.492, 23.251], [4.33, 7.578, 17.666], [1.769, 5.247, 22.149], [9.816, 8.806, 20.02], [9.781, 5.472, 19.152], [3.126, 5.266, 16.723], [1.772, 1.744, 22.148], [0.651, 6.996, 21.858], [6.138, 1.562, 16.115], [7.022, 1.743, 22.156], [4.542, 1.812, 19.681], [9.8, 1.645, 19.893], [5.81, 8.737, 18.389], [8.508, 7.004, 19.539], [5.907, 3.494, 21.864], [7.338, 10.425, 17.94], [1.771, 8.745, 22.146], [0.656, -0.006, 21.857], [0.334, 5.244, 23.674], [5.58, 5.244, 23.677], [10.118, 3.336, 18.111], [3.518, 3.605, 19.557], [9.685, 6.993, 23.25], [8.433, 10.487, 21.67], [4.505, 5.327, 19.592], [3.793, 3.137, 15.182], [8.61, 6.2, 15.632], [8.612, -0.0, 19.633], [3.18, 3.495, 21.667], [9.69, -0.01, 23.25], [8.394, 5.245, 23.624], [8.396, 1.745, 23.625], [0.652, 8.807, 18.555], [3.14, 5.249, 23.62], [7.405, 3.642, 17.879], [0.653, 4.885, 16.018], [7.021, 8.743, 22.154], [3.176, 7.002, 21.664], [0.655, 3.495, 21.858], [3.144, 1.746, 23.619], [4.432, 6.995, 23.249], [5.584, 1.743, 23.676], [3.378, 6.934, 19.478], [9.914, 10.452, 17.909], [8.394, 8.742, 23.627], [7.222, 5.309, 16.836], [9.519, 7.762, 17.787], [9.592, 2.663, 10.458], [5.607, 4.968, 15.826], [0.323, 7.528, 15.326], [9.253, 7.849, 16.082], [10.304, 5.263, 13.334], [1.887, 3.66, 14.01], [8.63, 3.546, 14.324], [8.356, 1.081, 13.784], [1.996, 5.209, 19.893], [5.598, 1.99, 14.224], [8.229, 9.765, 12.844], [1.689, 7.056, 17.984], [2.739, 7.245, 15.968], [1.934, 10.424, 18.112], [8.553, 0.1, 16.653], [4.818, 10.472, 18.045], [4.872, 0.04, 13.806], [0.435, 2.07, 14.508], [10.288, 5.894, 14.945]]}, "run_times": ["melt and quench of 2 cells with the learned potential PET-MAD, 64 runs (164 atoms): 3,528 to 5,524 s each on 4 vCPUs (AMD EPYC).", "r²SCAN relaxation, 128 runs (164 atoms): 132 to 892 s each on 16 vCPUs (AMD EPYC, Intel Xeon).", "HSE06 single point, 4 runs (164 atoms): 434 to 742 s each on 16 vCPUs (AMD EPYC, Intel Xeon)."]}